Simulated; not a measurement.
{"formula": "AgCrOF4", "space_group": "P-1", "property": "lattice thermal conductivity", "of": {"temperature_K": 300}, "method": {"name": "the phonons' Boltzmann equation with three-phonon, four-phonon and isotope scattering but none by electrons or spins, and wave-like tunnelling between branches, on forces from r²SCAN+U", "program": "The DFT code, phono3py 4.13 and FourPhonon 1.3, with our own scripts for the force constants", "known_error": "In our test on six metals, against the lattice's part in published calculations that have the electrons' scattering, three came within 15% and three were about 2 to 4 times too high, and four carbides and nitrides that we checked for their high values were 4 to 9 times too high."}, "notes": ["The crystal is taken as perfectly ordered, and any mixing of its elements on one kind of site, as in a solid solution, would usually lower the conductivity, and greatly if their masses differ widely.", "The conductivity is a mean over directions, for the perfect lattice as it is at 0 K, whether or not that survives to this temperature.", "The force constants were fitted to the forces in 206 randomly displaced supercells, without the long-range forces of Born charges, which need a gap.", "The forces are those of the ferrimagnetic state that was calculated, at 0 K. Heat that the spins carry is left out, and so is their scattering of phonons. That scattering would lower the lattice's part, above all where the spins are disordered.", "The strongest bonds set the cubic forces' share, which says little of a loosely held atom.", "The carriers' medians are weighted by the heat that each mode carries, and that of the free path needn't be the product of the other two. These medians follow whichever modes still carry the heat, so more scattering can raise them.", "The carriers' speed along a direction is only its part that way, and the figures that name no direction are of the mean.", "Branches are counted from the lowest at each wavevector.", "The phonons' mesh has 1,485 wavevectors, and a listed mode's share of the heat is that of all its equivalent wavevectors together. The modes nearest Γ also stand for the longer waves that the mesh misses, so their shares, and those of the lowest frequencies, depend on the mesh.", "Tunnelling between branches is in the conductivity, and is left out of the shares of the heat and of the medians.", "An element's sites are numbered in the order in which the structure lists them.", "The heat capacity and the diffusivity too are the vibrations' alone.", "The supercells' electrons are smeared by 0.2 eV, which weakens any anomaly that comes from the Fermi surface.", "Wavevectors q are in the reciprocal axes of the conventional cell.", "The remaining notes are on the crystal's structure and ground state.", "r²SCAN+U can choose the wrong magnetic order, or give one to a crystal that really has none."], "caution": "Some of these results are doubtful; see the notes after them.", "values": {"conductivity_W_per_m_K": 3.4, "conductivity_by_axis_W_per_m_K": {"a": 4.2, "b": 2.3, "c": 3.5}, "principal_conductivities_W_per_m_K": [2.1, 3.4, 4.7], "isotopically_pure_conductivity_W_per_m_K": 3.4, "conductivity_in_100_nm_grains_W_per_m_K": 3.0, "conductivity_by_axis_within_one_100_nm_grain_W_per_m_K": {"a": 3.9, "b": 2.0, "c": 3.0}, "frequency_below_which_heat_is_carried_in_100_nm_grains_cm-1": {"50%": 71, "90%": 308}, "percent_of_heat_by_the_lowest_three_branches_in_100_nm_grains": 65, "lattice_thermal_diffusivity_mm2_per_s": 1.2, "isochoric_heat_capacity_MJ_per_m3_K": 2.72, "heat_carriers": {"median_free_path_nm": 7.4, "median_speed_km_per_s": 2.9, "median_lifetime_ps": 2.8, "percent_of_heat_capacity_that_carries_half_the_heat": 2.4}, "heat_carriers_along_the_best_direction": {"median_speed_km_per_s": 2.5, "median_lifetime_ps": 2.2, "percent_of_heat_capacity_that_carries_half_the_heat": 2.4}, "heat_carriers_along_the_worst_direction": {"median_speed_km_per_s": 1.7, "median_lifetime_ps": 2.8, "percent_of_heat_capacity_that_carries_half_the_heat": 1.3}, "frequency_below_which_heat_is_carried_cm-1": {"50%": 62, "90%": 288}, "percent_of_heat_by_frequency_cm-1": {"0 to 50": 37, "50 to 100": 33, "100 to 150": 9, "150 to 200": 5, "200 to 250": 3, "250 to 300": 4, "300 to 350": 3, "350 to 400": 3, "over 400": 4}, "percent_of_heat_by_branch": {"1": 24, "2": 25, "3": 21, "4": 5, "5": 3, "6": 2, "7 to 21": 20}, "modes_that_carry_the_most_heat": [{"branch": 3, "at": "q = (0, 1/11, 0)", "equivalent_wavevectors": 2, "frequency_cm-1": 25, "speed_km_per_s": 5.1, "lifetime_ps": 24, "percent_of_heat": 2.2}, {"branch": 2, "at": "q = (0, 1/11, 0)", "equivalent_wavevectors": 2, "frequency_cm-1": 19, "speed_km_per_s": 4.3, "lifetime_ps": 18, "percent_of_heat": 1.2}, {"branch": 2, "at": "q = (0, 0, 1/9)", "equivalent_wavevectors": 2, "frequency_cm-1": 26, "speed_km_per_s": 3.9, "lifetime_ps": 18, "percent_of_heat": 1.2}, {"branch": 1, "at": "q = (0, 1/11, −1/9)", "equivalent_wavevectors": 2, "frequency_cm-1": 18, "speed_km_per_s": 3.1, "lifetime_ps": 37, "percent_of_heat": 1.1}, {"branch": 3, "at": "q = (0, 0, 1/9)", "equivalent_wavevectors": 2, "frequency_cm-1": 29, "speed_km_per_s": 4.1, "lifetime_ps": 16, "percent_of_heat": 1.1}, {"branch": 1, "at": "q = (0, 0, 1/9)", "equivalent_wavevectors": 2, "frequency_cm-1": 12, "speed_km_per_s": 3.3, "lifetime_ps": 23, "percent_of_heat": 1.1}, {"branch": 3, "at": "q = (1/15, 1/15, 1/9)", "equivalent_wavevectors": 2, "frequency_cm-1": 45, "speed_km_per_s": 6.0, "lifetime_ps": 6.5, "percent_of_heat": 1.0}, {"branch": 2, "at": "q = (1/15, 1/15, 1/9)", "equivalent_wavevectors": 2, "frequency_cm-1": 27, "speed_km_per_s": 4.3, "lifetime_ps": 12, "percent_of_heat": 0.9}], "heat_capacity_weighted_anharmonic_linewidth_percent_of_frequency": 5.9, "cubic_forces_at_classical_thermal_displacements_percent_of_harmonic": 20, "four_phonon_percent_of_heat_carrying_phonons_scattering": 15, "tunnelling_percent_of_conductivity": 14}, "structure": {"cell": {"a": 3.562, "b": 5.16, "c": 5.405, "alpha": 78.73, "beta": 76.14, "gamma": 69.4}, "sites": [["Ag", "1a", 0, 0, 0], ["Cr", "1h", 0.5, 0.5, 0.5], ["O", "1g", 0, 0.5, 0.5], ["F", "2i", 0.2801, 0.8305, 0.6534], ["F", "2i", 0.5177, 0.7135, 0.1706]], "relaxed_in": "r²SCAN+U (U = 1 eV on Cr)", "starting_structure": "a calculated one, made by putting other elements into a structure from the Materials Project or the Crystallography Open Database and relaxing it with the learned potential PET-OMat"}, "ground_state": {"method": "r²SCAN+U", "program": "dft", "energy_above_hull_meV_per_atom": 131, "magnetic_order": "ferrimagnetic"}, "notes_on_the_results": {"notes": ["The direction of the lowest principal value lies 23° from b.", "In r²SCAN+U the crystal has no gap, or one of under 0.1 eV. Heat that electrons carry, which is most of a good metal's, is left out, and so is their scattering of phonons. In our test, InAs, InSb and black phosphorus, whose calculated gaps are under 0.1 eV, came within 13% of their measured conductivities. Cu, TiC and θ-TaN came within 15% of the lattice's part in published calculations that have that scattering, but W was 4 times as high. Al was about 2 to 3.5 times as high as published even without it. TiN, HfN, TaC and NbC, which were checked for their high values, were 4 to 9 times as high as published lattice parts.", "The conductivity would be 17% higher without four-phonon scattering, and 2% lower in the relaxation-time approximation.", "Our own correction for the longest sound waves, which phono3py's mesh samples poorly, gives 8% of the conductivity.", "The grains' walls are taken to scatter every phonon. The conductivity in grains includes 0.49 W/(m K) of tunnelling, which was calculated again with the walls' scattering added to the modes' widths. The values by axis within one grain include tunnelling.", "Tunnelling isn't calculated again for the mean values without four-phonon scattering and with one isotope of each element, but is held at 0.49 W/(m K).", "By the fitted force constants, the lowest optical mode at Γ is 93 cm⁻¹, moving the atoms mostly along a, with 51% of its kinetic energy on Ag, 33% on F (29% on F1) and 11% on Cr; and the lowest mode of the waves that double the cell, at q = (0, 0, 1/2), is 49 cm⁻¹, moving the atoms mostly along a, with 53% of its kinetic energy on F (39% on F1 and 14% on F2), 35% on Cr and 12% on O. A mode can be low because its atoms are heavy, so these shares needn't show which atom is held most loosely.", "At 300 K its phonons are strongly damped. Heat then also shifts their frequencies, which is left out, and can change the value by a third or more.", "The fitted force constants give no imaginary phonon.", "Its harmonic spectrum, by frozen waves, leaves it unsettled whether any mode is imaginary.", "The remaining notes are on the crystal's structure and ground state.", "The crystal comes out as a metal with its U, which suits insulators: a U favours moments, and an order of charges or orbitals that would open a gap can be missed."]}, "run_times": {"this_property": ["Drawing of randomly displaced supercells: 2 s on 4 vCPUs (AMD EPYC).", "r²SCAN+U single point, 210 runs (spin-polarised): from 15 s (21 atoms, 4×4×4 k-mesh) to 2.3 min (35 atoms, 147 k-points) on 16 vCPUs (AMD EPYC), summing to 2.3 h.", "phono3py and FourPhonon, phonon Boltzmann transport with three-phonon scattering and randomly sampled four-phonon processes, after a fit of force constants to given forces (7 atoms, 1,485 three-phonon q-points): 7.8 min on 16 vCPUs (AMD EPYC).", "Together these used 39 vCPU-hours."]}}